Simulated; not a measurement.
{"formula": "Ga(SO4)F", "space_group": "P-1", "property": "infrared spectrum", "method": {"name": "r²SCAN, from the harmonic vibrations at Γ and the Born charges", "program": "dft", "known_error": "In our tests of r²SCAN on 200 measured infrared and Raman lines of 41 crystals, half of the frequencies were within 1.6% and nine in ten within 7%, soft ones worst, but no intensity was compared with a measurement."}, "notes": ["By symmetry, the optical modes are 18Ag, seen in Raman spectra alone; and 21Au, seen in infrared spectra alone.", "Only a few kinds of bond are examined in naming a mode's motion, so it may also stretch others.", "The lines are at their harmonic, transverse frequencies. Stability away from Γ wasn't calculated. Intensities are areas, averaged over directions and for a mole of the formula as it's written. A relative one has the largest as 100, and is null where symmetry forbids the line. Only the main shares of the kinetic energy are given.", "The remaining notes are on the crystal's structure and ground state.", "The gap in r²SCAN is typically 20 to 30% too narrow, by our tests."], "caution": "Some of these results are doubtful; see the notes after them.", "structure": {"cell": {"a": 5.101, "b": 5.053, "c": 7.24, "alpha": 67.61, "beta": 68.44, "gamma": 83.83}, "sites": [["Ga", "1a", 0, 0, 0], ["Ga", "1g", 0, 0.5, 0.5], ["S", "2i", 0.3595, 0.0698, 0.2616], ["O", "2i", 0.2403, 0.2016, 0.4229], ["O", "2i", 0.2159, 0.1703, 0.1045], ["O", "2i", 0.3392, 0.8433, 0.8468], ["O", "2i", 0.3325, 0.7541, 0.369], ["F", "2i", 0.0627, 0.351, 0.7628]], "relaxed_in": "r²SCAN", "starting_structure": "a calculated one from the Open Quantum Materials Database"}, "values": {"infrared_active_lines": 21, "strongest_line_cm-1": 1146, "its_intensity_km_per_mol": 1163, "total_intensity_km_per_mol": 4331, "highest_polar_longitudinal_frequency_cm-1": 1269, "lines": [{"frequency_cm-1": 76, "symmetry": "Ag", "relative_intensity": null, "raman_active": true, "kinetic_energy": "O 83%", "motion": "turns SO₄ groups"}, {"frequency_cm-1": 119, "symmetry": "Au", "relative_intensity": 0, "raman_active": false, "kinetic_energy": "O 53%, Ga 42%"}, {"frequency_cm-1": 137, "symmetry": "Ag", "relative_intensity": null, "raman_active": true, "kinetic_energy": "O 61%, S 21%, F 18%", "motion": "shifts SO₄ groups"}, {"frequency_cm-1": 139, "symmetry": "Au", "relative_intensity": 0, "raman_active": false, "kinetic_energy": "O 60%, Ga 34%", "motion": "turns SO₄ groups"}, {"frequency_cm-1": 166, "symmetry": "Ag", "relative_intensity": null, "raman_active": true, "kinetic_energy": "O 86%"}, {"frequency_cm-1": 185, "symmetry": "Au", "relative_intensity": 5, "raman_active": false, "kinetic_energy": "O 47%, Ga 42%"}, {"frequency_cm-1": 197, "symmetry": "Au", "relative_intensity": 8, "raman_active": false, "kinetic_energy": "Ga 48%, O 48%"}, {"frequency_cm-1": 230, "symmetry": "Au", "relative_intensity": 14, "raman_active": false, "kinetic_energy": "F 63%, Ga 30%"}, {"frequency_cm-1": 233, "symmetry": "Au", "relative_intensity": 4, "raman_active": false, "kinetic_energy": "Ga 54%, O 22%, F 20%"}, {"frequency_cm-1": 238, "symmetry": "Ag", "relative_intensity": null, "raman_active": true, "kinetic_energy": "F 47%, O 46%"}, {"frequency_cm-1": 239, "symmetry": "Au", "relative_intensity": 11, "raman_active": false, "kinetic_energy": "Ga 44%, F 33%, O 21%"}, {"frequency_cm-1": 262, "symmetry": "Ag", "relative_intensity": null, "raman_active": true, "kinetic_energy": "O 67%, F 24%"}, {"frequency_cm-1": 277, "symmetry": "Au", "relative_intensity": 12, "raman_active": false, "kinetic_energy": "O 48%, Ga 35%"}, {"frequency_cm-1": 281, "symmetry": "Ag", "relative_intensity": null, "raman_active": true, "kinetic_energy": "O 68%, S 19%"}, {"frequency_cm-1": 282, "symmetry": "Ag", "relative_intensity": null, "raman_active": true, "kinetic_energy": "O 72%"}, {"frequency_cm-1": 310, "symmetry": "Au", "relative_intensity": 14, "raman_active": false, "kinetic_energy": "O 51%, Ga 43%"}, {"frequency_cm-1": 312, "symmetry": "Ag", "relative_intensity": null, "raman_active": true, "kinetic_energy": "F 76%, O 20%"}, {"frequency_cm-1": 345, "symmetry": "Au", "relative_intensity": 7, "raman_active": false, "kinetic_energy": "O 65%, Ga 29%"}, {"frequency_cm-1": 398, "symmetry": "Au", "relative_intensity": 4, "raman_active": false, "kinetic_energy": "Ga 51%, F 41%", "motion": "stretches Ga–F"}, {"frequency_cm-1": 434, "symmetry": "Ag", "relative_intensity": null, "raman_active": true, "kinetic_energy": "O 99%", "motion": "bends SO₄ groups"}, {"frequency_cm-1": 453, "symmetry": "Au", "relative_intensity": 1, "raman_active": false, "kinetic_energy": "O 91%", "motion": "bends SO₄ groups"}, {"frequency_cm-1": 489, "symmetry": "Ag", "relative_intensity": null, "raman_active": true, "kinetic_energy": "O 65%, F 35%", "motion": "bends SO₄ groups"}, {"frequency_cm-1": 503, "symmetry": "Ag", "relative_intensity": null, "raman_active": true, "kinetic_energy": "F 59%, O 37%", "motion": "stretches Ga–F"}, {"frequency_cm-1": 515, "symmetry": "Au", "relative_intensity": 3, "raman_active": false, "kinetic_energy": "O 90%", "motion": "bends SO₄ groups"}, {"frequency_cm-1": 535, "symmetry": "Au", "relative_intensity": 20, "raman_active": false, "kinetic_energy": "F 85%", "motion": "stretches Ga–F"}, {"frequency_cm-1": 604, "symmetry": "Au", "relative_intensity": 6, "raman_active": false, "kinetic_energy": "O 69%, S 27%", "motion": "bends SO₄ groups"}, {"frequency_cm-1": 612, "symmetry": "Ag", "relative_intensity": null, "raman_active": true, "kinetic_energy": "O 77%, S 23%", "motion": "bends SO₄ groups"}, {"frequency_cm-1": 629, "symmetry": "Au", "relative_intensity": 3, "raman_active": false, "kinetic_energy": "O 71%, S 25%", "motion": "bends SO₄ groups"}, {"frequency_cm-1": 631, "symmetry": "Ag", "relative_intensity": null, "raman_active": true, "kinetic_energy": "O 76%, S 24%", "motion": "bends SO₄ groups"}, {"frequency_cm-1": 653, "symmetry": "Ag", "relative_intensity": null, "raman_active": true, "kinetic_energy": "O 74%, S 25%", "motion": "bends SO₄ groups"}, {"frequency_cm-1": 660, "symmetry": "Au", "relative_intensity": 3, "raman_active": false, "kinetic_energy": "O 73%, S 22%", "motion": "bends SO₄ groups"}, {"frequency_cm-1": 1053, "symmetry": "Au", "relative_intensity": 10, "raman_active": false, "kinetic_energy": "O 96%", "motion": "stretches S–O symmetrically"}, {"frequency_cm-1": 1056, "symmetry": "Ag", "relative_intensity": null, "raman_active": true, "kinetic_energy": "O 90%", "motion": "stretches S–O"}, {"frequency_cm-1": 1083, "symmetry": "Ag", "relative_intensity": null, "raman_active": true, "kinetic_energy": "O 57%, S 43%", "motion": "stretches S–O antisymmetrically"}, {"frequency_cm-1": 1099, "symmetry": "Ag", "relative_intensity": null, "raman_active": true, "kinetic_energy": "O 65%, S 35%", "motion": "stretches S–O antisymmetrically"}, {"frequency_cm-1": 1115, "symmetry": "Au", "relative_intensity": 64, "raman_active": false, "kinetic_energy": "O 60%, S 39%", "motion": "stretches S–O antisymmetrically"}, {"frequency_cm-1": 1141, "symmetry": "Au", "relative_intensity": 83, "raman_active": false, "kinetic_energy": "O 58%, S 41%", "motion": "stretches S–O antisymmetrically"}, {"frequency_cm-1": 1146, "symmetry": "Au", "relative_intensity": 100, "raman_active": false, "kinetic_energy": "O 59%, S 41%", "motion": "stretches S–O antisymmetrically"}, {"frequency_cm-1": 1205, "symmetry": "Ag", "relative_intensity": null, "raman_active": true, "kinetic_energy": "O 58%, S 40%", "motion": "stretches S–O antisymmetrically"}]}, "ground_state": {"method": "r²SCAN", "program": "dft", "energy_above_hull_meV_per_atom": 0, "magnetic_order": "none"}, "notes_on_the_results": {"notes": ["The second strongest line, at 1141 cm⁻¹, is 83% as strong as the strongest, so a small error could make them change places.", "The Born charges, as means over directions and each element's atoms, are 3.50 for Ga, 3.77 for S, −1.53 for O and −1.15 for F. A line's dipole needn't follow from the mean Born charges, since their principal values run from 2.67 to 4.16 for Ga, from −2.94 to −0.86 for O and from −1.79 to −0.81 for F."]}, "run_times": {"this_property": ["r²SCAN DFPT Γ-point phonons, permittivity and Born charges with their ground state (14 atoms, 72 k-points, further k-points of its own for the field's response): 30 s on 16 vCPUs (Intel Xeon)."]}}